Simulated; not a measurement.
{"formula": "SrUVO6", "space_group": "P312", "property": "band gap", "method": {"name": "HSE06, without phonons or spin–orbit coupling, but for the values that name the coupling", "program": "dft", "known_error": "In our tests on seven magnetic oxides of Ti or V, HSE06's gap was 0.9 to 2.2 eV wider than the measured one."}, "notes": ["The least direct gap is taken within one spin.", "HSE06's band edges were sought on its k-mesh, at points where the ground state's bands lie at or near their edges, and where its own levels pointed to a narrower gap. So a place that symmetry doesn't fix is usually taken from those bands, and is only rough.", "Excitations within a partly filled d shell can absorb light far below this gap.", "That is with the moments along c, and is only an estimate, since a magnet's band edges may be other states in the two methods.", "Coordinates of k are in the reciprocal axes of the conventional cell.", "The remaining notes are on the crystal's structure and ground state.", "r²SCAN+U can choose the wrong magnetic order, or give one to a crystal that really has none.", "A U can give moments to a compound with one d electron that really has none, as it does the metal SrVO₃, and VO₂, whose ions really pair."], "caution": "The crystal's structure or ground state is in some doubt; see the notes after the results.", "structure": {"cell": {"a": 5.399, "c": 5.249}, "sites": [["Sr", "1a", 0, 0, 0], ["U", "1d", "1/3", "2/3", 0.5], ["V", "1f", "2/3", "1/3", 0.5], ["O", "6l", 0.3822, 0.0188, 0.2977]], "relaxed_in": "r²SCAN+U (U = 1 eV on uranium and 1 eV on V)", "starting_structure": "a calculated one from the Alexandria database"}, "values": {"band_gap_eV": 2.55, "gap_type": "indirect", "valence_top_at": "near k = (0.33, 0.33, 0.46)", "conduction_bottom_at": "near k = (0.65, −0.31, 0.31)", "least_direct_gap_eV": 2.58, "least_direct_gap_at": "near k = (0.65, −0.32, 0.44)", "band_gap_with_spin_orbit_eV": 2.49, "sizes_of_the_largest_moments_within_atomic_spheres_μB": {"V": 0.79}}, "ground_state": {"method": "r²SCAN+U", "program": "dft", "energy_above_hull_meV_per_atom": 109, "band_gap_eV": 1.07, "band_gap_with_spin_orbit_eV": 1.01, "magnetic_order": "ferromagnetic", "kind_of_order_is_decided_in_this_method": false}, "notes_on_the_results": {"notes": ["At their nearest, the two edges' k-points lie 0.28 Å⁻¹ apart.", "Both edges belong to the majority spin.", "The gap with spin–orbit coupling is HSE06's, less the 0.06 eV that the coupling takes from the gap in r²SCAN+U on this structure.", "The remaining notes are on the crystal's structure and ground state.", "The magnetic order is undecided, since the lowest states are too close to rank with confidence.", "The gap depends on the order: in r²SCAN+U and on the same k-points, another state, with opposed spins and no net moment, has a gap that is 0.10 eV wider."]}, "run_times": {"this_property": ["HSE06 single point with band energies (9 atoms, 4×4×4 k-mesh, bands at 3 k-points, spin-polarised): 2.1 min on 16 vCPUs (Intel Xeon)."]}}